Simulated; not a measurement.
{"formula": "TlC3ON3", "space_group": "C2/c", "property": "electric field gradients and quadrupole couplings", "method": {"name": "r²SCAN", "program": "dft", "known_error": "In our tests on 74 crystals, 83 quadrupole couplings of various elements lay typically 10% from the measured ones, and within 25% four times in five, though small ones can be far off."}, "notes": ["The gradients are for atoms at rest. Vzz is the tensor's principal value of largest size. A coupling is the size of eQVzz/h, for the isotope's tabulated quadrupole moment Q (Stone, IAEA, INDC(NDS)-0833, 2021). A site's number counts its element's sites in the structure's order.", "Spin–orbit coupling is left out, which can move the gradients at and beside Tl. In our tests it moved some heavy elements' by next to nothing, and Bi's in Bi₂Se₃ by over half.", "We haven't compared a gradient at Tl with measurement, so the known error doesn't cover it.", "The remaining notes are on the crystal's structure and ground state.", "The gap in r²SCAN is typically 20 to 30% too narrow, by our tests."], "structure": {"cell": {"a": 15.444, "b": 8.208, "c": 10.583, "beta": 130.44}, "sites": [["Tl", "8f", 0.1642, 0.0604, 0.323], ["C", "8f", 0.0335, 0.2771, 0.9332], ["C", "8f", 0.0707, 0.3409, 0.6205], ["C", "8f", 0.1218, 0.4721, 0.7328], ["O", "8f", 0.0727, 0.1714, 0.4587], ["N", "8f", 0.1211, 0.2861, 0.562], ["N", "8f", 0.1198, 0.2229, 0.9822], ["N", "8f", 0.1616, 0.4173, 0.3225]], "relaxed_in": "r²SCAN", "starting_structure": "a measured one from the Crystallography Open Database"}, "values": {"sites": {"Tl": {"Vzz_1e21_V_per_m2": 4.73, "asymmetry": 0.58}, "C1": {"Vzz_1e21_V_per_m2": -3.34, "asymmetry": 0.02}, "C2": {"Vzz_1e21_V_per_m2": -2.49, "asymmetry": 0.38}, "C3": {"Vzz_1e21_V_per_m2": -3.46, "asymmetry": 0.04}, "O": {"Vzz_1e21_V_per_m2": -20.7, "asymmetry": 0.69, "isotope": "17O", "quadrupole_coupling_size_MHz": 12.8, "highest_NQR_line_MHz": 3.57}, "N1": {"Vzz_1e21_V_per_m2": -11.6, "asymmetry": 0.26, "Vzz_axis": "at 65° to its shortest bond (to O)", "isotope": "14N", "quadrupole_coupling_size_MHz": 5.72, "highest_NQR_line_MHz": 4.66}, "N2": {"Vzz_1e21_V_per_m2": -7.97, "asymmetry": 0.32, "Vzz_axis": "towards a neighbouring C", "isotope": "14N", "quadrupole_coupling_size_MHz": 3.94, "highest_NQR_line_MHz": 3.27}, "N3": {"Vzz_1e21_V_per_m2": -6.88, "asymmetry": 0.58, "Vzz_axis": "towards a neighbouring C", "isotope": "14N", "quadrupole_coupling_size_MHz": 3.4, "highest_NQR_line_MHz": 3.05}}}, "ground_state": {"method": "r²SCAN", "program": "dft", "energy_above_hull_meV_per_atom": 579, "magnetic_order": "none"}, "notes_on_the_results": {"notes": ["By Löwdin's projections, N1's p orbital along the axis of Vzz holds 1.49 electrons, and the two across it 0.99 each on average; N2's p orbital along the axis of Vzz holds 1.47 electrons, and the two across it 1.11 each on average; N3's p orbital along the axis of Vzz holds 1.44 electrons, and the two across it 1.14 each on average. These counts move charge from anions to cations, so they compare only between sites with like neighbours, and to about 0.03 electron. In our tests such counts followed large changes of a gradient, but not always those of about 10%."]}, "run_times": {"this_property": ["r²SCAN single point with electric field gradients (32 atoms, 96 k-points): 16 s on 16 vCPUs (AMD EPYC).", "r²SCAN single point (32 atoms, 96 k-points): 24 s on 16 vCPUs (AMD EPYC).", "Together these used 11 vCPU-minutes."]}}